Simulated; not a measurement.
{"series": "Capture at the levels of Mg_Zn–F_i in crystalline InGaZnO₄, with Ga and Zn ordered in rows", "what_changes": "the charge", "about": "These values are gathered from the members' own records, and the series may have further members that aren't given here. A pair of members is compared in the methods that have both. The methods disagree on it if two put it in opposite orders, each by more than any stated margin, and it's otherwise too close to tell if one is within that margin. Signs are counted likewise. A percentage is null where the mean size is within the margin. Agreement between methods doesn't show that they're right.", "quantities": [{"quantity": "the level above the valence band, in eV", "methods_and_checks": ["DFT, in supercells of 120 to 224 sites, with the screened hybrid HSE06, r²SCAN with 1/ε∞ of exact exchange (DD-r²SCAN), the middle-range hybrid HISS and plain r²SCAN. Each has its own band edges and its own curves, along the line between the two charges' minima. A small v is a vacancy. HSE06's levels passed their lab check, missing 55 measured ones, mostly in Si, Ge and GaN, by 0.13 eV on average (10% of the gap), while HISS's and r²SCAN's failed it. HSE06's differences within a host missed by 0.14 eV, nearly their own mean size, its only three in oxides were about 0.4 eV too shallow, and no gate oxide or silicon nitride was checked."], "members": [{"member": "(+1/0)", "note": "Its own record has further notes. It's outside the gap in r²SCAN. The search for starts, in HSE06 or r²SCAN, met a state well under its own lowest Mg_Zn–F_i(+1), at this charge or another, in which the host had rearranged further or another defect had formed. That state wasn't taken as a start. The search for starts, in HSE06 or r²SCAN, met a state well under its own lowest Mg_Zn–F_i(0), at this charge or another, in which the host had rearranged further or another defect had formed. That state wasn't taken as a start.", "HSE06": 0.46, "DD-r²SCAN": 1.05, "HISS": 0.92}, {"member": "(0/-1)", "note": "Its own record has further notes. The search for starts, in HSE06 or r²SCAN, met a state well under its own lowest Mg_Zn–F_i(0), at this charge or another, in which the host had rearranged further or another defect had formed. That state wasn't taken as a start.", "HSE06": 0.92, "DD-r²SCAN": 1.55, "HISS": 1.45}], "agreement": {"margin": 0.03, "all methods": {"on_each_member's_sign": {"agree": 2, "disagree": 0}, "on_each_pair's_order": {"disagree": 0}}, "DD-r²SCAN against HSE06": {"on_each_member's_sign": {"agree": 2, "disagree": 0}, "on_each_pair's_order": {"disagree": 0}, "mean_difference": 0.61, "mean_absolute_difference_as_percent_of_the_mean_size": 88.4, "mean_absolute_difference_in_changes_between_members_as_percent_of_their_mean_size": 8.7}, "HISS against HSE06": {"on_each_member's_sign": {"agree": 2, "disagree": 0}, "on_each_pair's_order": {"disagree": 0}, "mean_difference": 0.495, "mean_absolute_difference_as_percent_of_the_mean_size": 71.7, "mean_absolute_difference_in_changes_between_members_as_percent_of_their_mean_size": 15.2}}}, {"quantity": "the mean of the two charges' relaxation energies, in eV", "methods_and_checks": ["DFT, in supercells of 120 to 224 sites, with the screened hybrid HSE06, r²SCAN with 1/ε∞ of exact exchange (DD-r²SCAN), the middle-range hybrid HISS and plain r²SCAN. Each has its own band edges and its own curves, along the line between the two charges' minima. A small v is a vacancy. These missed their lab check: 20 in HSE06, mostly in GaN, were too large by 0.17 eV on average (53% of their mean), as an offset and not a factor, though changes within a host were good to 28%."], "members": [{"member": "(+1/0)", "note": "Its own record has further notes. HSE06's, DD-r²SCAN's and HISS's rest on an extended curve.", "HSE06": 1.32, "DD-r²SCAN": 1.32, "HISS": 1.4}, {"member": "(0/-1)", "note": "Its own record has further notes. HSE06's rests on an extended curve.", "HSE06": 1.47, "DD-r²SCAN": 1.55, "HISS": 1.67}], "agreement": {"margin": 0.03, "all methods": {"on_each_member's_sign": {"agree": 2, "disagree": 0}, "on_each_pair's_order": {"disagree": 0}}, "DD-r²SCAN against HSE06": {"on_each_member's_sign": {"agree": 2, "disagree": 0}, "on_each_pair's_order": {"disagree": 0}, "mean_difference": 0.04, "mean_absolute_difference_as_percent_of_the_mean_size": 2.9, "mean_absolute_difference_in_changes_between_members_as_percent_of_their_mean_size": 53.3}, "HISS against HSE06": {"on_each_member's_sign": {"agree": 2, "disagree": 0}, "on_each_pair's_order": {"disagree": 0}, "mean_difference": 0.14, "mean_absolute_difference_as_percent_of_the_mean_size": 10.0, "mean_absolute_difference_in_changes_between_members_as_percent_of_their_mean_size": 80.0}}}, {"quantity": "the classical barrier to capturing an electron, in eV, where the level is in the gap and the curves give one under 2.5", "methods_and_checks": ["DFT, in supercells of 120 to 224 sites, with the screened hybrid HSE06, r²SCAN with 1/ε∞ of exact exchange (DD-r²SCAN), the middle-range hybrid HISS and plain r²SCAN. Each has its own band edges and its own curves, along the line between the two charges' minima. A small v is a vacancy. These missed their lab check: half of 16 in HSE06 were 0.12 to 2.3 eV where the measured activation energy is under 0.09, so a high one doesn't show that the real capture is slow."], "members": [{"member": "(+1/0)", "note": "Its own record has further notes. HSE06's, DD-r²SCAN's and HISS's rest on an extended curve."}, {"member": "(0/-1)", "note": "Its own record has further notes.", "HSE06": 0.01, "DD-r²SCAN": 0.08, "HISS": 0.09}]}, {"quantity": "the classical barrier to capturing a hole, in eV, where the level is in the gap and the curves give one under 2.5", "methods_and_checks": ["DFT, in supercells of 120 to 224 sites, with the screened hybrid HSE06, r²SCAN with 1/ε∞ of exact exchange (DD-r²SCAN), the middle-range hybrid HISS and plain r²SCAN. Each has its own band edges and its own curves, along the line between the two charges' minima. A small v is a vacancy. These missed their lab check: half of 16 in HSE06 were 0.12 to 2.3 eV where the measured activation energy is under 0.09, so a high one doesn't show that the real capture is slow."], "members": [{"member": "(+1/0)", "note": "Its own record has further notes. HSE06's, DD-r²SCAN's and HISS's rest on an extended curve.", "DD-r²SCAN": 0.01, "HISS": 0.04}, {"member": "(0/-1)", "note": "Its own record has further notes. HSE06's, DD-r²SCAN's and HISS's rest on an extended curve.", "HSE06": 0.01, "DD-r²SCAN": 0.02, "HISS": 0.0}]}]}